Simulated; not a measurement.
{"formula": "Y2O2S", "space_group": "P-3m1", "property": "Seebeck coefficient against doping and temperature", "of": {"carriers": "holes"}, "method": {"name": "Boltzmann equation at a constant relaxation time, on HSE06's bands with spin–orbit coupling, as our own script fitted them to its levels and r²SCAN's", "program": "The DFT code and BoltzTraP2 26.3.1", "known_error": "In our only tests with gaps over 1 eV in r²SCAN, on three oxides and TiCoSb, whose gaps reach 2.2 eV, it fell short of all 14 measured coefficients, typically by a third."}, "notes": ["BoltzTraP2 interpolated the bands from 133 k-points that symmetry leaves distinct, and misses further points near the edges by about 1 meV.", "Each mass is that of one parabolic band with as many holes and the same conductivity or Seebeck coefficient.", "The values without an axis are for grains of all orientations side by side.", "While one sign of carrier conducts, the coefficient depends on how the relaxation time changes with energy, and not on its length. The second set of values has scattering in proportion to the density of states, which in doped crystals missed measurements by more, nearly always falling short, and sometimes had the wrong sign.", "The highest power factor is sought among the dopings of 10¹⁷ to 10²¹ per cm³ that give the coefficient the carriers' own sign, and leave the Fermi level within 0.5 eV of the gap.", "Doping only moves the Fermi level in the static crystal's bands, which is crude at 10²¹ per cm³. Phonon drag and polarons are left out, and whether the crystal can be so doped or so heated isn't calculated.", "The remaining notes are on the crystal's structure and ground state.", "The gap in r²SCAN is typically 20 to 30% too narrow, by our tests."], "structure": {"cell": {"a": 3.792, "c": 6.6}, "sites": [["Y", "2d", "1/3", "2/3", 0.2831], ["O", "2d", "1/3", "2/3", 0.6292], ["S", "1a", 0, 0, 0]], "relaxed_in": "r²SCAN", "starting_structure": "a calculated one from the Materials Project"}, "values": {"net_doping_per_cm3": [1e+18, 1e+19, 1e+20, 1e+21], "seebeck_coefficient_microvolt_per_K": {"300 K": [583, 387, 206, 67], "600 K": [684, 486, 292, 114], "900 K": [731, 533, 336, 147]}, "seebeck_coefficient_with_scattering_by_density_of_states_microvolt_per_K": {"300 K": [500, 306, 138, 52], "600 K": [621, 424, 236, 91], "900 K": [683, 486, 291, 119]}, "seebeck_coefficient_by_axis_microvolt_per_K": {"a": {"300 K": [584, 388, 207, 67], "600 K": [686, 488, 293, 114], "900 K": [732, 533, 336, 146]}, "c": {"300 K": [559, 362, 180, 54], "600 K": [659, 461, 268, 109], "900 K": [724, 526, 331, 161]}}, "conductivity_over_relaxation_time_1e18_per_ohm_m_s": {"300 K": [0.024, 0.24, 2.4, 23], "600 K": [0.023, 0.23, 2.3, 22], "900 K": [0.022, 0.22, 2.2, 21]}, "conductivity_over_relaxation_time_by_axis_1e18_per_ohm_m_s": {"a": {"300 K": [0.034, 0.34, 3.4, 33], "600 K": [0.033, 0.33, 3.3, 32], "900 K": [0.032, 0.32, 3.2, 30]}, "c": {"300 K": [0.0034, 0.033, 0.31, 2.0], "600 K": [0.0026, 0.026, 0.25, 2.0], "900 K": [0.0023, 0.023, 0.22, 2.0]}}, "fermi_level_below_the_valence_band_top_eV": {"300 K": [-0.1, -0.04, 0.03, 0.16], "600 K": [-0.27, -0.15, -0.03, 0.15], "900 K": [-0.46, -0.28, -0.1, 0.13]}, "conductivity_mass_in_electron_masses": {"300 K": [1.2, 1.2, 1.2, 1.2], "600 K": [1.2, 1.2, 1.2, 1.3], "900 K": [1.3, 1.3, 1.3, 1.4]}, "seebeck_mass_in_electron_masses": {"300 K": [2.0, 2.0, 2.2, 2.3], "600 K": [2.2, 2.2, 2.2, 2.1], "900 K": [2.1, 2.1, 2.1, 2.0]}, "highest_power_factor_over_relaxation_time_1e10_W_per_m_K2_s": {"300 K": 13, "600 K": 30, "900 K": 45}, "doping_at_that_power_factor_per_cm3": {"300 K": 4e+20, "600 K": 6e+20, "900 K": 8e+20}, "seebeck_coefficient_at_that_power_factor_microvolt_per_K": {"300 K": 117, "600 K": 153, "900 K": 165}, "gap_of_these_bands_eV": 4.1}, "ground_state": {"method": "r²SCAN", "program": "dft", "energy_above_hull_meV_per_atom": 0, "magnetic_order": "none"}, "notes_on_the_results": {"notes": ["The bands are r²SCAN's, corrected by a fit to HSE06's own levels at 60 k-points. Near the edges the fit misses a point that is left out of it by about 1 meV, on average.", "The bands have a gap of 4.10 eV, against a gap of 3.38 eV in r²SCAN with spin–orbit coupling.", "Within 0.3 eV of their top, the valence bands have maxima at A (one valley) and at A (one valley, 0.08 eV lower). Valleys with a barrier of under 15 meV between them count as one."]}, "run_times": {"this_property": ["r²SCAN+SOC single point with band energies, 3 runs (5 atoms, 144 k-points): from 10 s (bands at 4 k-points) to 20 s (bands at 69 k-points) on 4 vCPUs (Intel Xeon), summing to 42 s.", "r²SCAN+SOC single point with band energies (5 atoms, 144 k-points, bands at 96 k-points): 10 s on 16 vCPUs (Intel Xeon).", "Gaussian-process model of a hybrid's correction to the bands, 3 runs: 1 to 2 s each on 4 vCPUs (AMD EPYC), summing to 5 s.", "HSE06+SOC single point with band energies, 2 runs (5 atoms, 75 k-points, light settings): 70 s (bands at 20 k-points) and 83 s (bands at 28 k-points) on 16 vCPUs (Intel Xeon).", "BoltzTraP2, band interpolation and Boltzmann transport (5 atoms, 4 bands, 133 irreducible k-points): 4 s on 4 vCPUs (AMD EPYC).", "BoltzTraP2, band interpolation and search for valleys (5 atoms, 4 bands, 133 irreducible k-points): 2 s on 4 vCPUs (AMD EPYC).", "Together these used 47 vCPU-minutes."]}}